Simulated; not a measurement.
{"material": "perovskite PrAlO₃, stress-free", "wanted": "its permittivity, soft modes and gap, as a capacitor's dielectric", "series": ["perovskite AAlO₃, stress-free: A changes", "perovskite PrMO₃, stress-free: M changes"], "method": "Plane-wave PAW DFT in VASP 6.6.1 (a patched build, r10), at 0 K and without spin, in a neutral periodic cell, Pr₄Al₄O₁₂. It has a cutoff of 600 eV, mostly the GW potentials, a correction for Pulay stress, and 16 k-points, moved a quarter of a step off Γ. The 4f shell of Pr is held in the core. The learned potential PET-MAD searched for distortions from 34 shaken starts, and PBEsol relaxed its lowest 3 minima and went on from the lowest. Each functional relaxed the atoms and the lattice itself, and went on downhill wherever a vibration at Γ was unstable, alone or with a strain, whose stiffness was taken from the learned potential. So only distortions with this cell's period were tried. Force constants are by central differences: along all 57 directions in PBEsol, and along the soft and polar ones (7 in r²SCAN+rVV10 and 7 in the LDA) in the others, with PBEsol's between the rest. Optical permittivities and Born charges are by perturbation theory, which VASP doesn't have for meta-GGAs. So each permittivity that is labelled r²SCAN+rVV10 has that functional's structure and forces, but PBEsol's optical part and Born charges on that structure. For fields of 1 MV/cm, the atoms are relaxed at fixed strain under the field's forces on their zero-field Born charges, with the symmetry that the field leaves. Gaps are on a finer mesh through Γ. A hybrid's is for the r²SCAN+rVV10 structure, as PBEsol's gap there plus the hybrid's change from it on a coarse mesh. The dielectric-dependent hybrid is PBE0 with its share of exact exchange set to 1 over PBEsol's mean optical permittivity there.", "definitions": "Permittivities are relative and at fixed strain, for one domain with classical ions at 0 K, and have no part from moving walls, hopping defects or carriers. a, b and c are the conventional axes of the ideal perovskite structure, as this cell deforms them. Where it shears them, values along a, b and c are along the three perpendicular directions that lie nearest to them. A mean is a third of the trace. A numerical range is for every force constant being 0.1 eV/Å² stiffer or softer, and a permittivity is given as over a value where a direction that carries a dipole is too flat to resolve. The permittivity between two fields is the change in electric displacement over the change in field, each applied to the relaxed cell. An axis's soft mode is the lowest transverse vibration that gives at least a tenth of the ions' permittivity along it, or else the one that gives most. Where several give about a tenth, a slight change in the forces can change which that is. A negative frequency is an imaginary one. A polar distortion is one that allows a polarisation which the ions on their ideal sites wouldn't, and may be only a dopant's off-centring. Shifts are from the nearest ideal sites, less the anions' mean shift. Their polarisation has no part from the electrons, and includes that of the atoms that move around a dopant or vacancy, which isn't ferroelectricity. Space groups hold within 0.012 Å, and coordinations are Hoppe's effective ones. A cell's framework is the bonds of the cations on Al's sites, up to 1.3 times each one's mean length. The cell counts as its phase while it keeps most of the ideal framework's bonds, gains few others, and keeps roughly its shape, so it may be tilted, distorted, or rebuilt around a dopant.", "known_errors": ["Against measurements, where the first method is judged by marks that were set beforehand. In these checks alone, a cell with any polar distortion counts as having a 1/ε of 0, since none of the measured crystals is ferroelectric.", "1/ε of zirconates, hafnates, scandates and like perovskites at room temperature, in r²SCAN+rVV10, PBEsol and the LDA: 22 values are off by a mean 10%, 13% and 11%, or with signs −2.5%, −8% and −2.3% (mark 20%). That passes.", "1/ε between undoped oxides or their axes, in r²SCAN+rVV10, PBEsol and the LDA: 20 changes are off by 23%, 24% and 26% of their mean size (mark 50%); the sign is right in 20, 20 and 20 of 20 (mark 80%). That passes. Scored again afterwards, with each polar cell's own permittivity: 20 changes are off by 24%, 26% and 26% of their mean size; the sign is right in 20, 19 and 20 of 20.", "The permittivity in a field has no check against measurements for such oxides.", "Undoped oxides' soft modes at room temperature, in r²SCAN+rVV10, PBEsol and the LDA: 11 values are off by a mean 17%, 27% and 15%, or with signs −14%, −27% and −9% (mark 15%). That misses.", "Undoped oxides' lattice constants at room temperature, in r²SCAN+rVV10, PBEsol and the LDA: 12 values are off by a mean 0.2%, 0.3% and 1.2%, or with signs −0.2%, −0.3% and −1.2% (mark 0.5%). That passes.", "Undoped oxides' optical permittivity, which for the first method is PBEsol's on its structure, in r²SCAN+rVV10, PBEsol and the LDA: 7 values are off by a mean 15%, 16% and 15%, or with signs 15%, 16% and 15% (mark 10%). That misses.", "Undoped oxides' gaps, mostly optical ones, in HSE06, the dielectric-dependent hybrid, r²SCAN+rVV10, PBEsol and the LDA: 18 values are off by a mean 8%, 6%, 29%, 42% and 40%, or with signs −2.6%, 3.0%, −29%, −42% and −40% (mark 10%); 11 changes are off by 38%, 20%, 38%, 48% and 43% of their mean size (mark 50%); the sign is right in 10, 11, 10, 9 and 10 of 11 (mark 80%). That passes.", "A ferroelectric cell's permittivity is that of one frozen domain. So a dopant or strain that makes it more polar can lower it here, and yet raise it at room temperature, by bringing the Curie point nearer. No such permittivity has a check against measurements.", "A finer k-mesh moved a soft mode's force constant by up to 0.1 eV/Å² in rutile, anatase and SrTiO₃, which is about 3% of a permittivity of 100, and 30% of one of 1,000. Equivalent axes can differ by as much. Four cases were repeated whole on finer meshes, which moved their gaps by under 1%.", "In the first 63 repeats in Quantum ESPRESSO, with other potentials, PBEsol's 1/ε differed by a median 3%. Soft crystals differed more: KTaO₃'s permittivity was about 330 here and 2,500 there, and BaO's 109 and 75.", "The learned potential slightly favours polar forms. Of the first 135 cells that were searched again from another seed, two ended lower, by 1 and 4 meV per formula unit. "], "static_permittivity_along_a_b_c": {"r²SCAN+rVV10": [23.2, 23.2, 23.2], "PBEsol": [24.2, 24.2, 24.2], "LDA": [22.7, 22.7, 22.7]}, "mean_static_permittivity": {"r²SCAN+rVV10": 23.2, "PBEsol": 24.2, "LDA": 22.7}, "principal_static_permittivities": {"r²SCAN+rVV10": [21.0, 21.0, 27.6], "PBEsol": [20.9, 20.9, 30.9], "LDA": [20.1, 20.1, 27.9]}, "optical_permittivity_along_a_b_c": {"PBEsol on the r²SCAN+rVV10 structure": [4.69, 4.69, 4.69], "PBEsol": [4.65, 4.65, 4.65], "LDA": [4.63, 4.63, 4.63]}, "along b (the most polarisable axis in PBEsol)": {"static_permittivity's_numerical_range": {"r²SCAN+rVV10": [23.0, 23.5], "PBEsol": [23.9, 24.5], "LDA": [22.4, 22.9]}, "permittivity_between_fields_of_±1_MV_per_cm": {"r²SCAN+rVV10": 23.2, "PBEsol": 24.4, "LDA": 22.7}, "polarisation_gained_in_each_field_uC_per_cm2": {"r²SCAN+rVV10": [1.97, 1.97], "PBEsol": [2.07, 2.07], "LDA": [1.92, 1.92]}, "energy_stored_in_each_field_J_per_cm3": {"r²SCAN+rVV10": [0.99, 0.99], "PBEsol": [1.04, 1.04], "LDA": [0.96, 0.96]}}, "soft_mode_along_a_b_c_per_cm": {"r²SCAN+rVV10": [166, 166, 166], "PBEsol": [153, 153, 153], "LDA": [165, 165, 165]}, "its_share_of_the_ions'_permittivity": {"r²SCAN+rVV10": [0.34, 0.34, 0.34], "PBEsol": [0.38, 0.38, 0.38], "LDA": [0.36, 0.36, 0.36]}, "the_cell's_lowest_and_highest_optical_vibration_per_cm": {"PBEsol": [46, 756]}, "gap_eV": {"r²SCAN+rVV10": 4.43, "PBEsol": 4.07, "LDA": 4.03, "HSE06": 5.31, "dielectric-dependent hybrid": 5.75}, "dielectric-dependent_hybrid's_share_of_exact_exchange": 0.213, "space_group": {"r²SCAN+rVV10": "R-3c", "PBEsol": "R-3c", "LDA": "R-3c"}, "a_b_c_A": {"r²SCAN+rVV10": [3.762, 3.762, 3.761], "PBEsol": [3.763, 3.763, 3.762], "LDA": [3.732, 3.732, 3.732]}, "angles_deg": {"r²SCAN+rVV10": [90.3, 89.7, 89.7], "PBEsol": [90.4, 89.6, 89.6], "LDA": [90.4, 89.6, 89.6]}, "volume_per_formula_unit_A3": {"r²SCAN+rVV10": 53.23, "PBEsol": 53.25, "LDA": 51.97}, "mean_polar_shift_of_Al_along_a_b_c_A": {"r²SCAN+rVV10": [0.0, 0.0, 0.0], "PBEsol": [0.0, 0.0, 0.0], "LDA": [0.0, 0.0, 0.0]}, "mean_angle_at_the_anions_that_join_octahedra_deg": {"r²SCAN+rVV10": 166.9, "PBEsol": 165.0, "LDA": 165.8}, "what_explains_them_in_r²SCAN+rVV10": {"by_element": {"Pr": {"mean_bond_A": 2.608, "shortest_bond_A": 2.451, "coordination": 10.7, "largest_shift_A": 0.0, "mean_PBEsol_born_charge_along_a_b_c_e": [4.31, 4.31, 4.31]}, "Al": {"mean_bond_A": 1.893, "shortest_bond_A": 1.893, "coordination": 6.0, "largest_shift_A": 0.0, "mean_PBEsol_born_charge_along_a_b_c_e": [2.92, 2.92, 2.92]}, "O": {"largest_shift_A": 0.22, "mean_PBEsol_born_charge_along_a_b_c_e": [-2.41, -2.41, -2.41]}}, "framework's_bonds": {"ideal": 24, "lost": 0, "new": 0}, "valence_edge": {"over_the_mean_potential_at_the_oxygen_cores_eV": 121.83, "elements'_shares": {"O": 0.94, "Pr": 0.06}}, "conduction_edge": {"over_the_mean_potential_at_the_oxygen_cores_eV": 126.26, "elements'_shares": {"Pr": 0.81, "O": 0.19}}}, "r²SCAN+rVV10_structure": {"cell_A": [[3.773, 3.773, 0.0], [3.751, -3.751, 0.022], [-0.021, 0.021, -7.522]], "fractional_positions": {"Pr": "0.0001 0.0000 0.5000; 0.9999 0.0000 0.0000; 0.4999 0.5000 0.5000; 0.5001 0.5000 0.0000", "Al": "0.0000 0.5000 0.7500; 0.0000 0.5000 0.2500; 0.5000 0.0000 0.7500; 0.5000 0.0000 0.2500", "O": "0.9592 0.5000 0.5000; 0.0408 0.5000 0.0000; 0.2699 0.2699 0.7296; 0.5408 0.0000 0.5000; 0.2301 0.2301 0.2704; 0.4592 0.0000 0.0000; 0.2301 0.7699 0.7296; 0.2699 0.7301 0.2704; 0.7699 0.2301 0.7704; 0.7301 0.7301 0.7704; 0.7301 0.2699 0.2296; 0.7699 0.7699 0.2296"}}, "run_times": ["a search with the learned potential PET-MAD, 3 runs (10 to 20 atoms): 23 to 122 s each on 16 vCPUs (AMD EPYC, Intel Xeon).", "PBEsol relaxation in VASP, 8 runs (10 to 20 atoms): 42 to 401 s each on 16 vCPUs (AMD EPYC, Intel Xeon).", "PBEsol forces on displaced atoms in VASP, 2 runs (20 atoms): 290 to 394 s each on 16 vCPUs (AMD EPYC, Intel Xeon).", "r²SCAN+rVV10 relaxation in VASP, 3 runs (10 to 20 atoms): 202 to 467 s each on 16 vCPUs (AMD EPYC, Intel Xeon).", "PBEsol permittivity and Born charges by perturbation theory in VASP, 2 runs (20 atoms): 337 to 474 s each on 16 vCPUs (AMD EPYC).", "r²SCAN+rVV10 forces on displaced atoms in VASP, 2 runs (20 atoms): 465 to 686 s each on 16 vCPUs (AMD EPYC).", "r²SCAN+rVV10 relaxation under constant forces in VASP, 3 runs (20 atoms): 321 to 1,281 s each on 16 vCPUs (AMD EPYC).", "r²SCAN+rVV10 levels on a fine mesh in VASP (20 atoms): 231 s on 16 vCPUs (AMD EPYC).", "PBEsol relaxation under constant forces in VASP (20 atoms): 99 s on 16 vCPUs (AMD EPYC).", "PBEsol levels on a fine mesh in VASP, 4 runs (10 to 20 atoms): 57 to 133 s each on 16 vCPUs (AMD EPYC, Intel Xeon).", "LDA relaxation in VASP, 3 runs (10 to 20 atoms): 42 to 140 s each on 16 vCPUs (AMD EPYC).", "LDA forces on displaced atoms in VASP (20 atoms): 233 s on 16 vCPUs (AMD EPYC).", "LDA permittivity and Born charges by perturbation theory in VASP (20 atoms): 209 s on 16 vCPUs (Intel Xeon).", "LDA relaxation under constant forces in VASP (20 atoms): 93 s on 16 vCPUs (AMD EPYC).", "LDA levels on a fine mesh in VASP (20 atoms): 93 s on 16 vCPUs (AMD EPYC).", "HSE06 single point in VASP, 3 runs (10 to 20 atoms): 140 to 354 s each on 32 vCPUs (AMD EPYC, Intel Xeon).", "dielectric-dependent hybrid single point in VASP (20 atoms): 161 s on 32 vCPUs (Intel Xeon)."]}